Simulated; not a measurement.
{"formula": "K2FeF5", "space_group": "C2/m", "property": "Raman spectrum", "method": {"name": "harmonic modes at Γ, from force constants by displacements in r²SCAN+U, and Raman tensors by perturbation theory in PBEsol, with Placzek's formula for a powder's areas at 532 nm and 300 K, off resonance", "program": "The DFT code, with our own scripts for the modes, their symmetries and their areas", "known_error": "In our tests on 11 magnets with a gap, ten of them with a U, half of 62 measured Raman lines were met within 1.2%, and nine in ten within 3.8%."}, "notes": ["Strongest means of largest area. Widths aren't calculated, and a narrow line may stand taller.", "At third order the DFT code takes a magnet only in a GGA without a U, whose gap is usually far too narrow, and the response may then be several times too large. So the lines' areas, the permittivity and any longitudinal frequency are unsettled, and nothing that rests on them counts as a value.", "Only a few kinds of bond are examined in naming a mode's motion, so it may also stretch others.", "Scattering by magnons is left out.", "The remaining notes are on the crystal's structure and ground state.", "In our tests on five chlorides and bromides, the gap in r²SCAN with a U was up to 1.5 eV too narrow. We have tested no fluoride, whose gap may be several eV too narrow.", "r²SCAN+U can choose the wrong magnetic order, or give one to a crystal that really has none."], "caution": "Some of these results are doubtful; see the notes after them.", "structure": {"cell": {"a": 13.051, "b": 5.716, "c": 7.259, "beta": 118.4}, "sites": [["K", "4i", 0.0276, 0, 0.7542], ["K", "4i", 0.3329, 0, 0.7282], ["Fe", "4i", 0.313, 0, 0.2224], ["F", "4e", 0.25, 0.25, 0], ["F", "4i", 0.1576, 0, 0.1937], ["F", "4i", 0.4438, 0, 0.1708], ["F", "8j", 0.1357, 0.2579, 0.5748]], "relaxed_in": "r²SCAN+U (U = 2.5 eV on Fe)", "starting_structure": "a measured one from the Crystallography Open Database"}, "values": {"lines_allowed_by_symmetry": 21, "strongest_line_cm-1": null, "strongest_line_percent_of_area": null, "strongest_line_efficiency_1e-9_per_cm_per_sr": null, "total_efficiency_1e-9_per_cm_per_sr": null, "lines": [{"frequency_cm-1": 69, "symmetry": "Ag", "area_percent_of_strongest": null, "kinetic_energy_and_motion": "F 47%, K 35%, Fe 18%"}, {"frequency_cm-1": 93, "symmetry": "Bg", "area_percent_of_strongest": null, "kinetic_energy_and_motion": "K 83%"}, {"frequency_cm-1": 112, "symmetry": "Ag", "area_percent_of_strongest": null, "kinetic_energy_and_motion": "K 92%"}, {"frequency_cm-1": 118, "symmetry": "Bg", "area_percent_of_strongest": null, "kinetic_energy_and_motion": "K 57%, F 43%"}, {"frequency_cm-1": 124, "symmetry": "Ag", "area_percent_of_strongest": null, "kinetic_energy_and_motion": "K 83%"}, {"frequency_cm-1": 134, "symmetry": "Bg", "area_percent_of_strongest": null, "kinetic_energy_and_motion": "F 59%, K 37%"}, {"frequency_cm-1": 149, "symmetry": "Bg", "area_percent_of_strongest": null, "kinetic_energy_and_motion": "F 77%"}, {"frequency_cm-1": 150, "symmetry": "Ag", "area_percent_of_strongest": null, "kinetic_energy_and_motion": "K 58%, F 38%"}, {"frequency_cm-1": 156, "symmetry": "Bg", "area_percent_of_strongest": null, "kinetic_energy_and_motion": "F 90%"}, {"frequency_cm-1": 157, "symmetry": "Ag", "area_percent_of_strongest": null, "kinetic_energy_and_motion": "K 64%, F 33%"}, {"frequency_cm-1": 176, "symmetry": "Ag", "area_percent_of_strongest": null, "kinetic_energy_and_motion": "K 48%, F 39%"}, {"frequency_cm-1": 207, "symmetry": "Ag", "area_percent_of_strongest": null, "kinetic_energy_and_motion": "F 64%, Fe 27%"}, {"frequency_cm-1": 213, "symmetry": "Bg", "area_percent_of_strongest": null, "kinetic_energy_and_motion": "F 99%"}, {"frequency_cm-1": 217, "symmetry": "Ag", "area_percent_of_strongest": null, "kinetic_energy_and_motion": "F 83%"}, {"frequency_cm-1": 273, "symmetry": "Ag", "area_percent_of_strongest": null, "kinetic_energy_and_motion": "F 87%"}, {"frequency_cm-1": 273, "symmetry": "Bg", "area_percent_of_strongest": null, "kinetic_energy_and_motion": "F 57%, Fe 41%"}, {"frequency_cm-1": 299, "symmetry": "Ag", "area_percent_of_strongest": null, "kinetic_energy_and_motion": "F 66%, Fe 31%"}, {"frequency_cm-1": 435, "symmetry": "Ag", "area_percent_of_strongest": null, "kinetic_energy_and_motion": "F 84%, Fe 15%; stretches Fe–F"}, {"frequency_cm-1": 479, "symmetry": "Bg", "area_percent_of_strongest": null, "kinetic_energy_and_motion": "F 65%, Fe 35%; stretches Fe–F"}, {"frequency_cm-1": 484, "symmetry": "Ag", "area_percent_of_strongest": null, "kinetic_energy_and_motion": "F 66%, Fe 34%; stretches Fe–F"}, {"frequency_cm-1": 545, "symmetry": "Ag", "area_percent_of_strongest": null, "kinetic_energy_and_motion": "F 82%, Fe 18%; stretches Fe–F"}], "optical_modes_by_where_symmetry_allows_them": {"Raman": "13Ag + 8Bg", "infrared": "10Au + 14Bu"}, "mean_electronic_permittivity_in_PBEsol": null}, "ground_state": {"method": "r²SCAN+U", "program": "dft", "energy_above_hull_meV_per_atom": 0, "magnetic_order": "antiferromagnetic"}, "notes_on_the_results": {"notes": ["By the unsettled areas, the line of largest area, at 545 cm⁻¹ and of symmetry Ag, has an efficiency of 87.9 × 10⁻⁹ per cm and steradian, and 38% of the area of all the lines. Together, they have 229 × 10⁻⁹ per cm and steradian.", "In the vibration at 545 cm⁻¹, with the largest move of an atom taken as 0.1 Å, the first-order changes of length include −0.03 to +0.13 Å for Fe–F (1.90 to 2.02 Å long, and changing most at 1.90) and −0.09 to 0.00 Å for K–F (2.62 to 3.02 Å long, and changing most at 2.75).", "For the three strongest lines by the unsettled areas, the sites with at least 15% of the kinetic energy are: F4 (69%) and Fe (18%) in the Ag line at 545 cm⁻¹; F4 (48%), F2 (32%) and F3 (19%) in the Bg line at 213 cm⁻¹; F4 (70%) in the Ag line at 217 cm⁻¹. An element's sites are numbered in the structure's order.", "With a least direct gap of only 1.61 eV in PBEsol, the Raman strengths are rough, and in our test a gap of 1.2 eV gave ZnO the wrong strongest line. They grow fast as a gap narrows, so any error in the gap shows in them, and a laser of 2.33 eV that is near the real gap, or above it, gives other strengths, by resonance.", "A separate calculation of its harmonic spectrum, by frozen waves, found no imaginary mode at its own wavevectors."]}, "run_times": {"this_property": ["r²SCAN+U finite-difference Γ-point phonons with their ground state (16 atoms, 48 k-points, spin-polarised): 4.6 min on 16 vCPUs (AMD EPYC).", "PBEsol single point, 2 runs (16 atoms, 48 k-points, spin-polarised): 21 to 24 s each on 4 vCPUs (Intel Xeon).", "PBEsol single point (16 atoms, 200 k-points, spin-polarised): 22 s on 16 vCPUs (Intel Xeon).", "PBEsol DFPT Raman tensors and χ⁽²⁾ with their ground state (16 atoms, 4×4×4 k-mesh, 4×4×4 k-mesh for the field's response in a reduced basis, spin-polarised): 33 min on 16 vCPUs (AMD EPYC).", "PBEsol single point with band energies, 2 runs (16 atoms, 200 k-points, spin-polarised): 31 s (bands at 63 k-points) and 38 s (bands at 92 k-points) on 16 vCPUs (Intel Xeon).", "Together these used 11 vCPU-hours."]}}